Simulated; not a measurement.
{"formula": "CsAu3Ga2", "space_group": "Pnma", "property": "Bader charges", "method": {"name": "r²SCAN, with Bader's analysis of the density", "program": "our DFT code", "known_error": "In our tests on over 100 crystals, our DFT code's and VASP's mean charges of an element differed by 0.01 e in the median, and by about 0.3 e at most, in perchlorates, where our DFT code's match a calculation with all the electrons."}, "notes": ["Sites are numbered by element in the order of the structure's list, and are given only where an element's atoms differ by 0.05 e or more.", "A Bader charge is not an oxidation state: in a salt it's usually smaller, and in an alloy it also counts how the atoms share the space.", "Our own script averages the atoms' charges, and gives any maximum of the density on a bond between two like atoms of a non-metal or metalloid to those atoms.", "Electrons between the atoms, as in an electride, count as an atom's unless the density has a maximum there.", "The values leave out spin–orbit coupling."], "structure": {"cell": {"a": 13.529, "b": 5.705, "c": 7.127}, "sites": [["Cs", "4c", 0.0697, 0.25, 0.0908], ["Au", "4c", 0.2826, 0.25, 0.3779], ["Au", "4c", 0.2902, 0.25, 0.7895], ["Au", "4c", 0.4971, 0.25, 0.9286], ["Ga", "8d", 0.1559, 0.5036, 0.5918]], "relaxed_in": "r²SCAN", "starting_structure": "a measured one from the Crystallography Open Database"}, "values": {"mean_charges_e": {"Cs": 0.74, "Au": -0.63, "Ga": 0.57}, "charges_of_unlike_sites_e": {"Au1": -0.67, "Au2": -0.57, "Au3": -0.64}, "mean_basin_volumes_Å3": {"Cs": 31.6, "Au": 25.5, "Ga": 14.7}}, "ground_state": {"method": "r²SCAN", "program": "our DFT code", "energy_above_hull_meV_per_atom": 0, "magnetic_order": "none"}, "run_times": {"this_property": ["Our DFT code, r²SCAN single point with Bader charges (24 atoms, 168 k-points): 43 s on 16 vCPUs (AMD EPYC)."]}}